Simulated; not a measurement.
{"formula": "InIrSe3", "space_group": "C2/m", "property": "Mössbauer parameters", "of": {"nucleus": "193Ir"}, "method": {"name": "r²SCAN+rVV10", "program": "dft", "known_error": "These runs use's own PAW data, which differ from the ground state's."}, "notes": ["Spin–orbit coupling is left out, which can move the gradients at and beside In and Ir. In our tests it moved some heavy elements' by next to nothing, and Bi's in Bi₂Se₃ by over half."], "caution": "The crystal's structure or ground state is in some doubt; see the notes after the results.", "structure": {"cell": {"a": 6.665, "b": 11.202, "c": 6.831, "beta": 110.91}, "sites": [["In", "2a", 0, 0, 0], ["In", "2d", 0, 0.5, 0.5], ["Ir", "4g", 0, 0.3363, 0], ["Se", "4i", 0.2924, 0, 0.7803], ["Se", "8j", 0.2378, 0.3239, 0.7879]], "relaxed_in": "r²SCAN+rVV10", "starting_structure": "a calculated one from the Alexandria database"}, "values": {"sites": {"Ir": {"isomer_shift_mm_per_s": -0.93, "quadrupole_splitting_mm_per_s": -1.97, "Vzz_1e21_V_per_m2": -11.9, "asymmetry": 0.67, "Vzz_axis": "at 81° to its shortest bond (to Se)"}}}, "ground_state": {"method": "r²SCAN+rVV10", "program": "dft", "energy_above_hull_meV_per_atom": 58, "magnetic_order": "none"}, "notes_on_the_results": {"notes": ["The parameters are for atoms at rest. Velocities are for the γ ray of 73 keV. The splitting has the sign of eQVzz, for the ground level's tabulated quadrupole moment Q of +751 mb (Stone, IAEA, INDC(NDS)-0833, 2021).", "By Löwdin's projections in the DFT code, Ir's d orbitals hold 7.92 electrons, and dxy + dx²−y² − (dxz + dyz)/2 − dz² is −0.04, with z along the axis of Vzz. These counts move charge from anions to cations, so they compare only between sites with like neighbours, and to about 0.03 electron. A positive imbalance makes Vzz more positive, but uneven p orbitals, which aren't counted, often outweigh it.", "The isomer shift is against Ir metal, from the density at the nucleus by a straight line that is fitted to the measured shifts of 7 sites. So few sites make the known error itself unsure, and five of them are complex ions, which we calculated in salts of our own choice.", "The remaining notes are on the crystal's structure and ground state.", "In r²SCAN+rVV10, a gap as narrow as this crystal's is often half the real one, or less."]}, "run_times": {"this_property": ["r²SCAN+rVV10 single point with electric field gradients (10 atoms, 180 k-points): 26 s on 4 vCPUs (Intel Xeon).", "r²SCAN+rVV10 single point (10 atoms, 180 k-points): 16 s on 16 vCPUs (AMD EPYC).", "Together these used 6.0 vCPU-minutes."]}}